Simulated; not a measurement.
{"formula": "FeTa2Se4", "space_group": "C2/m", "property": "altermagnetism and spin splitting", "method": {"name": "r²SCAN", "program": "dft", "known_error": "Its classing of a given order agreed with a second analysis for all 137 antiferromagnets in our tests, so it is as sure as the calculated order and structure."}, "notes": ["The values leave out spin–orbit coupling.", "The remaining notes are on the crystal's structure and ground state.", "Without a U, r²SCAN can turn an insulating sulfide or selenide with moments into a metal, as r²SCAN did GaV₄S₈ in our tests, though most such metals had no gap in HSE06 either.", "r²SCAN can give a metal moments that are too large, or that the real one lacks, and can choose the wrong order.", "r²SCAN puts the magnetic metals Cr, Fe and Co too low in energy beside many of their compounds, so this crystal's energy above the hull may be too high."], "values": {"is_altermagnet": false, "largest_spin_moment_within_a_sphere_μB": 3.23}, "structure": {"cell": {"a": 13.949, "b": 3.468, "c": 6.311, "beta": 115.84}, "sites": [["Fe", "2a", 0, 0, 0], ["Ta", "4i", 0.2541, 0, 0.3159], ["Se", "4i", 0.1024, 0, 0.4443], ["Se", "4i", 0.3607, 0, 0.0242]], "relaxed_in": "r²SCAN", "starting_structure": "a guess, made by putting other elements into a known structure and scaling its cell"}, "ground_state": {"method": "r²SCAN", "program": "dft", "energy_above_hull_meV_per_atom": 81, "magnetic_order": "antiferromagnetic"}, "notes_on_the_results": {"notes": ["In the calculated order, spins are opposed in all of the Fe–Fe pairs at 3.47 Å. The real crystal's pattern can be another.", "It isn't an altermagnet, since a translation takes one spin's atoms to the other's, which makes the two spins' bands the same at every k-point. None of the orders that were searched is one."]}}